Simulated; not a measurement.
{"formula": "C10H6N8", "space_group": "P2_1/c", "property": "electric field gradients and quadrupole couplings", "method": {"name": "r²SCAN+rVV10", "program": "dft", "known_error": "In our tests on 74 crystals, 83 quadrupole couplings of various elements lay typically 10% from the measured ones, and within 25% four times in five, though small ones can be far off."}, "notes": ["The gradients are for atoms at rest. Vzz is the tensor's principal value of largest size. A coupling is the size of eQVzz/h, for the isotope's tabulated quadrupole moment Q (Stone, IAEA, INDC(NDS)-0833, 2021). A site's number counts its element's sites in the structure's order.", "Our tests had no ²H, and no ¹⁴N in a molecule. Where water or a CH₃, NH₃ or NH₄ group turns, a measured coupling is an average, and can be far smaller."], "caution": "The crystal's structure or ground state is in some doubt; see the notes after the results.", "structure": {"cell": {"a": 3.67, "b": 10.077, "c": 13.058, "beta": 96.42}, "sites": [["C", "4e", 0.0778, 0.1058, 0.4522], ["C", "4e", 0.173, 0.2271, 0.3966], ["C", "4e", 0.2144, 0.0492, 0.8897], ["C", "4e", 0.3499, 0.0579, 0.7948], ["C", "4e", 0.3876, 0.1844, 0.7555], ["H", "4e", 0.1741, 0.5462, 0.4259], ["H", "4e", 0.4316, 0.5291, 0.2542], ["H", "4e", 0.4933, 0.2002, 0.6819], ["N", "4e", 0.107, 0.6193, 0.9655], ["N", "4e", 0.1255, 0.1566, 0.9416], ["N", "4e", 0.1864, 0.5112, 0.9168], ["N", "4e", 0.2991, 0.2073, 0.3058]], "relaxed_in": "r²SCAN+rVV10", "starting_structure": "a measured one from the Crystallography Open Database"}, "values": {"sites": {"C1": {"Vzz_1e21_V_per_m2": 2.9, "asymmetry": 0.58}, "C2": {"Vzz_1e21_V_per_m2": 2.14, "asymmetry": 0.21}, "C3": {"Vzz_1e21_V_per_m2": 4.04, "asymmetry": 0.58}, "C4": {"Vzz_1e21_V_per_m2": 3.77, "asymmetry": 0.14}, "C5": {"Vzz_1e21_V_per_m2": 3.88, "asymmetry": 0.53}, "H1": {"Vzz_1e21_V_per_m2": 2.61, "asymmetry": 0.06, "isotope": "2H", "quadrupole_coupling_size_MHz": 0.181, "highest_NQR_line_MHz": 0.138}, "H2": {"Vzz_1e21_V_per_m2": 2.65, "asymmetry": 0.05, "isotope": "2H", "quadrupole_coupling_size_MHz": 0.183, "highest_NQR_line_MHz": 0.139}, "H3": {"Vzz_1e21_V_per_m2": 2.73, "asymmetry": 0.05, "isotope": "2H", "quadrupole_coupling_size_MHz": 0.189, "highest_NQR_line_MHz": 0.144}, "N1": {"Vzz_1e21_V_per_m2": -11.9, "asymmetry": 0.24, "Vzz_axis": "at 68° to its shortest bond (to N)", "isotope": "14N", "quadrupole_coupling_size_MHz": 5.89, "highest_NQR_line_MHz": 4.76}, "N2": {"Vzz_1e21_V_per_m2": -9.99, "asymmetry": 0.34, "Vzz_axis": "at 57° to its shortest bond (to C)", "isotope": "14N", "quadrupole_coupling_size_MHz": 4.94, "highest_NQR_line_MHz": 4.12}, "N3": {"Vzz_1e21_V_per_m2": -11.9, "asymmetry": 0.23, "Vzz_axis": "at 68° to its shortest bond (to N)", "isotope": "14N", "quadrupole_coupling_size_MHz": 5.9, "highest_NQR_line_MHz": 4.76}, "N4": {"Vzz_1e21_V_per_m2": -9.96, "asymmetry": 0.33, "Vzz_axis": "at 57° to its shortest bond (to C)", "isotope": "14N", "quadrupole_coupling_size_MHz": 4.92, "highest_NQR_line_MHz": 4.1}}}, "ground_state": {"method": "r²SCAN+rVV10", "program": "dft", "energy_above_hull_meV_per_atom": 359, "magnetic_order": "none"}, "notes_on_the_results": {"notes": ["By Löwdin's projections, N1's p orbital along the axis of Vzz holds 1.59 electrons, and the two across it 1.04 each on average; N2's p orbital along the axis of Vzz holds 1.62 electrons, and the two across it 1.14 each on average; N3's p orbital along the axis of Vzz holds 1.59 electrons, and the two across it 1.05 each on average. These counts move charge from anions to cations, so they compare only between sites with like neighbours, and to about 0.03 electron. In our tests such counts followed large changes of a gradient, but not always those of about 10%.", "The remaining notes are on the crystal's structure and ground state.", "Its volume ends 6% smaller than in the measured structure from which it began. The calculation leaves out thermal and zero-point expansion.", "In our tests on crystals of molecules, so narrow a gap in r²SCAN+rVV10 was typically 25 to 40% narrower than HSE06's, which may itself be too narrow."]}, "run_times": {"this_property": ["r²SCAN+rVV10 single point with electric field gradients (48 atoms, 80 k-points): 16 s on 16 vCPUs (AMD EPYC).", "r²SCAN+rVV10 single point (48 atoms, 80 k-points): 24 s on 16 vCPUs (AMD EPYC).", "Together these used 11 vCPU-minutes."]}}